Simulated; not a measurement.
{"formula": "SrAg2Al5", "space_group": "Immm", "property": "relaxed structure and formation energy", "method": {"name": "r²SCAN", "program": "dft", "known_error": "On alloys and other crystals with few anions or none in our tests, it missed measured formation enthalpies by 0.05 eV per atom and volumes by 1.5% on average. Its competing phases and elements may have used one too. Put on one zero, their energies agreed within 0.13 meV per atom in nine of ten, but about one magnetic run in fifty ended in another state."}, "notes": ["A learned potential took the relaxation's first steps, and DFT finished it. No distortion of lower symmetry was looked for, except any that an order of spins or orbitals brings, so the crystal may be unstable against one.", "The hull is built from a list of measured and predicted phases of these elements, in the same method. Most of those were relaxed by a learned potential and then loosely by DFT, which in a few left the potential's cell as it was.", "In our tests the cohesive energies of 22 transition metals missed by 0.4 eV per atom on average, and a compound carries its elements' errors in proportion.", "The states at the Fermi level are averaged over about 0.1 eV.", "A label such as Al1 counts that element's sites, in the structure's order.", "The formation energy is relative to fcc Sr (ferromagnetic in r²SCAN, unlike the real metal; the moments lower it by about 8 meV per atom), fcc Ag and fcc Al.", "Our list of phases has no other structure of this formula, so none was compared."], "values": {"formation_energy_eV_per_atom": -0.208, "energy_above_hull_meV_per_atom": 18, "cohesive_energy_eV_per_atom": 3.4, "band_gap_eV": 0.0, "states_at_fermi_level_per_eV_per_atom": 0.26, "unenhanced_sommerfeld_coefficient_mJ_per_K2_per_mol_of_atoms": 0.6, "density_g_per_cm3": 4.59, "volume_Å3_per_atom": 19.82, "magnetic_order": "none", "dimensions_of_bonding": 3, "is_polar": false, "nearest_neighbours_Å": {"Ag–Al": 2.54, "Sr–Ag": 3.28}, "neighbours": {"Sr": "4 Ag at 3.28 Å and 10 Al (8 at 3.47 and 2 at 3.75 Å)", "Ag": "7 Al (1 at 2.54, 2 at 2.61 and 4 at 2.73 Å) and 2 Sr at 3.28 Å", "Al1": "2 Ag at 2.54 Å (180° apart), 8 Al at 2.89 Å and 2 Sr at 3.75 Å", "Al2": "3 Ag (1 at 2.61 and 2 at 2.73 Å), 6 Al (1 at 2.76, 3 at 2.89 and 2 at 3.17 Å) and 2 Sr at 3.47 Å"}, "lowest_mixture_of_other_formulas": [{"formula": "SrAg2Al3", "space_group": "P6/mmm", "share_of_atoms": 0.75, "formation_energy_eV_per_atom": -0.302, "structure_is_from": "Alexandria"}, {"formula": "Al", "share_of_atoms": 0.25}], "energy_above_that_mixture_meV_per_atom": 18}, "structure": {"cell": {"a": 4.171, "b": 7.497, "c": 10.139}, "sites": [["Sr", "2a", 0, 0, 0], ["Ag", "4j", 0.5, 0, 0.2499], ["Al", "2d", 0.5, 0, 0.5], ["Al", "8l", 0, 0.1839, 0.3573]], "relaxed_in": "r²SCAN", "before_relaxation": {"source": "a calculated one from the Open Quantum Materials Database", "space_group": "Immm", "cell": {"a": 4.172, "b": 7.533, "c": 10.191}, "sites": [["Sr", "2a", 0, 0, 0], ["Ag", "4j", 0.5, 0, 0.2481], ["Al", "2d", 0.5, 0, 0.5], ["Al", "8l", 0, 0.1845, 0.359]]}}, "notes_on_the_results": {"notes": ["The relaxed crystal is itself among the listed phases, one from OQMD.", "No moments survive from a start with parallel spins."]}, "run_times": {"relaxation_and_ground_state": ["The learned potential PET-MAD, first guess at the structure, which DFT may not use (8 atoms): 13 s on 4 vCPUs (AMD EPYC).", "r²SCAN single point, 4 runs (8 atoms): from 8 s (72 k-points, spin-polarised) to 22 s (540 k-points) on 4 vCPUs (AMD EPYC), summing to 58 s.", "r²SCAN relaxation, 2 runs (8 atoms): 9 s (540 k-points, 4 steps) and 11 s (288 k-points, 5 steps) on 16 vCPUs (AMD EPYC).", "r²SCAN single point with band energies (8 atoms, 288 k-points, bands at 244 k-points): 12 s on 16 vCPUs (AMD EPYC).", "Together these used 13 vCPU-minutes."]}}